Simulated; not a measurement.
{"material": "Ti₂AlN on 4H-SiC(0001)", "family": "contacts to silicon carbide", "design": {"semiconductor": "4H-SiC", "face": "(0001)", "contact": "Ti2AlN"}, "name": "Ti₂AlN on 4H-SiC(0001)", "semiconductor": "4H-SiC", "semiconductor_face": "(0001)", "contact": "Ti2AlN", "contact_structure": "MAX phase", "contact_space_group": "P6_3/mmc", "spin": "none, so any magnetic order is left out", "terminating_element": null, "segregated_element": null, "method": "Periodic cells of alternating semiconductor and contact, each with two interfaces and its own orientation of the contact, which takes the strain. The learned potential PET-MAD chose each cell's endings and arrangement. Our DFT code then relaxed all but the semiconductor's middle in r²SCAN (PAW, 480 eV). A barrier joins r²SCAN's Fermi level to the bulk's HSE06 band edges through the electrostatic potential in that middle, with spin–orbit coupling in the valence edge. It is the named face's, and the interface energy is the mean of that face's and the opposite one's. The interface energy is against the bulk semiconductor and the strained contact, whose strain energy is the learned potential's, at the chemical potentials given, which are in the middle of any range that is left free, and against the pure element for any added atoms. That with no reservoir has each cell at the potentials that favour it least, of those that the two crystals allow. A relaxation has settled once its forces are under 0.12 eV/Å and the next step promises under 0.03 eV, or once they are under 0.35 eV/Å and two steps have gained under 0.03 eV.", "check_against_measurements": {"summary": "This method failed its comparison with measurements on such contacts. Against 8 published barriers of cleanly laid or reacted contacts on bare 6H-SiC, it was 0.39 eV off (root mean square), and 0.18 eV too high on average. Seven more, on oxygen-covered 3C-SiC, were 0.71 eV too low. Over all 15, the difference between two contacts was 0.51 eV off, which is worse than the 0.41 eV of predicting none, and had the right sign in only 12 of 23 pairs that differ by 0.2 eV or more. Most compounds, and interface energies, are unchecked. The calculated gaps are 0.11 to 0.14 eV under the measured ones in Hara's thesis (Kyoto University). So these values are this method's, and aren't known to be a real contact's.", "properties": {}}, "notes": ["on this polar face the barrier is rough, as the potential's slope in the semiconductor's middle is followed in a straight line to the face", "every interface is clean and at 0 K; the search lets the outer 3 to 4 Å of each crystal mix, which for a reactive metal can take up most or all of the contact, as that may be only 11 Å thick", "the search is short and can miss the lowest arrangement, and the barriers have no image lowering or band bending", "the k-mesh is shifted to leave out the zone's centre, so states at a band's very edge aren't sampled; a negative barrier means that the Fermi level lies in the band, and its size is rough", "VASP supplied the band edges' small steps from the k-mesh to the true extrema, and the spin–orbit shift", "the search could add or remove outer atoms, so the element that meets the contact needn't be the one that usually ends this face"], "caution": "Some of these results are doubtful; see the notes after them.", "electron_barrier_eV": 0.62, "hole_barrier_eV": 2.51, "hse06_band_gap_eV": 3.14, "interface_energy_J_per_m2": -0.54, "interface_energy_with_no_reservoir_J_per_m2": 1.15, "values_are": "means over the cells", "cells_without_a_result": 0, "barrier_standard_error_eV": 0.27, "barrier_standard_error_is": "from the 0.27 eV by which such a contact's cells usually scatter", "chemical_potentials_against_the_elements_eV": {"Si": -0.36, "C": -0.36, "Ti": -0.86, "Al": -1.73, "N": -1.73}, "cells": [{"contact_face": "(0001)", "contact_strains_percent": [3.3, 3.3], "area_angstrom2": 24.6, "formula": "C27Al9N12Si27Ti24", "electron_barrier_eV": 0.62, "hole_barrier_eV": 2.51, "interface_energy_J_per_m2": -0.54, "rough_electron_barrier_at_the_opposite_face_eV": 0.05, "k_mesh": [6, 6, 1], "largest_force_eV_per_angstrom": 0.118, "relaxation_settled": true, "thickest_mixed_layer_angstrom": 0.0, "contact_atoms": 45, "contact_atoms_over_3.6_angstrom_from_the_semiconductors": 36, "structure_from_the_learned_potential": {"lattice_angstrom": [[0.0, 5.327, 0.0], [-4.614, -2.664, 0.0], [0.002, 1.778, 46.63]], "species": ["Ti", "Ti", "Ti", "N", "N", "N", "Ti", "Ti", "Ti", "C", "C", "C", "Si", "Si", "Si", "C", "C", "C", "Si", "Si", "Si", "C", "C", "C", "Si", "Si", "Si", "C", "C", "C", "Si", "Si", "Si", "C", "C", "C", "Si", "Si", "Si", "C", "C", "C", "Si", "Si", "Si", "C", "C", "C", "Si", "Si", "Si", "C", "C", "C", "Si", "Si", "Si", "C", "C", "C", "Si", "Si", "Si", "Ti", "Ti", "Ti", "N", "N", "N", "Ti", "Ti", "Ti", "Al", "Al", "Al", "Ti", "Ti", "Ti", "N", "N", "N", "Ti", "Ti", "Ti", "Al", "Al", "Al", "Ti", "Ti", "Ti", "N", "N", "N", "Ti", "Ti", "Ti", "Al", "Al", "Al"], "cartesian_positions_angstrom": [[-0.004, 5.322, -14.254], [-3.08, -0.005, -14.254], [-1.542, 2.659, -14.254], [-3.078, 1.772, -13.15], [-1.541, 4.435, -13.15], [-0.003, 1.772, -13.15], [-3.078, 3.548, -12.035], [-1.54, 0.884, -12.035], [-0.002, 3.548, -12.035], [-1.538, 2.662, -10.422], [-4.614, 2.662, -10.422], [-3.076, -0.002, -10.422], [-0.0, 1.774, -9.741], [-1.538, 4.438, -9.741], [-3.076, 1.774, -9.741], [-1.539, 4.438, -7.874], [-3.077, 1.774, -7.874], [-4.614, -0.89, -7.874], [-3.076, 3.549, -7.232], [-1.538, 0.886, -7.233], [-4.614, 0.886, -7.232], [-1.538, 0.887, -5.352], [-3.076, -1.776, -5.352], [-4.614, 0.887, -5.352], [-4.614, -0.889, -4.717], [-1.538, 4.439, -4.717], [-3.076, 1.775, -4.717], [-4.614, -0.888, -2.836], [-1.538, 4.44, -2.836], [-3.076, 1.776, -2.836], [-3.076, 0.0, -2.205], [0.0, 0.0, -2.205], [-1.538, 2.664, -2.205], [-3.076, 0.0, -0.312], [0.0, 0.0, -0.312], [-1.538, 2.664, -0.312], [-4.614, -0.888, 0.312], [-1.538, 4.44, 0.312], [-3.076, 1.776, 0.312], [-4.614, -0.888, 2.199], [-1.538, 4.44, 2.199], [-3.076, 1.776, 2.199], [-1.538, 0.888, 2.83], [-3.076, -1.776, 2.83], [-4.614, 0.888, 2.83], [-1.537, 0.889, 4.733], [-3.075, -1.774, 4.733], [-4.613, 0.889, 4.733], [-4.613, -0.887, 5.345], [-1.537, 4.441, 5.345], [-3.075, 1.777, 5.345], [-1.537, 4.441, 7.249], [-3.075, 1.778, 7.249], [-4.612, -0.886, 7.249], [-4.613, 2.666, 7.862], [-3.075, 0.002, 7.862], [-1.537, 2.666, 7.862], [-3.078, 0.0, 9.781], [-4.616, 2.664, 9.781], [-1.54, 2.664, 9.781], [-1.539, 4.44, 10.371], [-4.615, -0.888, 10.371], [-3.077, 1.776, 10.371], [-4.613, 2.667, 12.342], [-3.075, 0.003, 12.342], [-1.537, 2.667, 12.342], [-3.075, 3.553, 13.531], [-4.613, 0.889, 13.531], [-1.537, 0.889, 13.531], [-4.613, -0.888, 14.628], [-1.537, 4.44, 14.628], [-3.075, 1.776, 14.628], [-4.614, 2.665, 16.835], [-1.538, 2.665, 16.835], [-3.076, 0.001, 16.835], [-1.54, 4.439, 19.042], [-3.077, 1.775, 19.042], [-4.615, -0.889, 19.042], [-1.54, 0.889, 20.162], [-3.078, 3.553, 20.162], [-4.616, 0.889, 20.162], [-4.615, 2.663, 21.284], [-1.539, 2.663, 21.284], [-3.077, -0.0, 21.284], [-1.537, 4.44, 23.49], [-3.075, 1.776, 23.49], [-4.613, -0.887, 23.49], [-4.612, 2.66, 25.697], [-1.536, 2.66, 25.697], [-3.074, -0.003, 25.697], [-1.538, 0.886, 26.816], [-3.076, 3.549, 26.816], [-4.614, 0.886, 26.816], [-1.538, 4.436, 27.937], [-3.076, 1.772, 27.937], [-4.613, -0.892, 27.937], [-4.614, 2.662, 30.148], [-1.539, 2.662, 30.148], [-3.077, -0.002, 30.148]]}, "structure_relaxed_in_r2scan": {"lattice_angstrom": [[0.0, 5.327, 0.0], [-4.614, -2.664, 0.0], [0.002, 1.776, 46.689]], "species": ["Ti", "Ti", "Ti", "N", "N", "N", "Ti", "Ti", "Ti", "C", "C", "C", "Si", "Si", "Si", "C", "C", "C", "Si", "Si", "Si", "C", "C", "C", "Si", "Si", "Si", "C", "C", "C", "Si", "Si", "Si", "C", "C", "C", "Si", "Si", "Si", "C", "C", "C", "Si", "Si", "Si", "C", "C", "C", "Si", "Si", "Si", "C", "C", "C", "Si", "Si", "Si", "C", "C", "C", "Si", "Si", "Si", "Ti", "Ti", "Ti", "N", "N", "N", "Ti", "Ti", "Ti", "Al", "Al", "Al", "Ti", "Ti", "Ti", "N", "N", "N", "Ti", "Ti", "Ti", "Al", "Al", "Al", "Ti", "Ti", "Ti", "N", "N", "N", "Ti", "Ti", "Ti", "Al", "Al", "Al"], "cartesian_positions_angstrom": [[0.0, 5.324, -14.254], [-3.076, -0.003, -14.254], [-1.538, 2.661, -14.254], [-3.076, 1.773, -13.17], [-1.538, 4.437, -13.17], [-0.0, 1.773, -13.17], [-3.077, 3.55, -12.042], [-1.539, 0.886, -12.042], [-0.002, 3.55, -12.042], [-1.539, 2.662, -10.414], [-4.615, 2.662, -10.414], [-3.077, -0.002, -10.414], [-0.001, 1.774, -9.76], [-1.539, 4.438, -9.76], [-3.077, 1.774, -9.76], [-1.539, 4.438, -7.875], [-3.076, 1.774, -7.874], [-4.614, -0.889, -7.875], [-3.077, 3.55, -7.239], [-1.538, 0.887, -7.239], [-4.615, 0.887, -7.239], [-1.538, 0.887, -5.35], [-3.076, -1.776, -5.35], [-4.614, 0.887, -5.35], [-4.614, -0.889, -4.72], [-1.538, 4.439, -4.72], [-3.076, 1.775, -4.72], [-4.614, -0.888, -2.836], [-1.538, 4.44, -2.836], [-3.076, 1.776, -2.836], [-3.076, 0.0, -2.205], [0.0, 0.0, -2.205], [-1.538, 2.664, -2.205], [-3.076, 0.0, -0.312], [0.0, 0.0, -0.312], [-1.538, 2.664, -0.312], [-4.614, -0.888, 0.312], [-1.538, 4.44, 0.312], [-3.076, 1.776, 0.312], [-4.614, -0.888, 2.199], [-1.538, 4.44, 2.199], [-3.076, 1.776, 2.199], [-1.538, 0.888, 2.83], [-3.076, -1.776, 2.83], [-4.614, 0.888, 2.83], [-1.538, 0.888, 4.721], [-3.077, -1.775, 4.721], [-4.614, 0.888, 4.721], [-4.614, -0.888, 5.343], [-1.538, 4.439, 5.343], [-3.076, 1.776, 5.343], [-1.538, 4.44, 7.23], [-3.076, 1.776, 7.23], [-4.613, -0.888, 7.23], [-4.614, 2.664, 7.857], [-3.075, 0.001, 7.857], [-1.538, 2.664, 7.857], [-3.075, -0.0, 9.743], [-4.613, 2.664, 9.743], [-1.537, 2.664, 9.743], [-1.537, 4.439, 10.382], [-4.613, -0.888, 10.382], [-3.075, 1.776, 10.382], [-4.612, 2.662, 12.382], [-3.074, -0.001, 12.382], [-1.536, 2.662, 12.382], [-3.078, 3.553, 13.552], [-4.616, 0.889, 13.552], [-1.54, 0.889, 13.552], [-4.618, -0.886, 14.642], [-1.542, 4.442, 14.642], [-3.08, 1.778, 14.642], [-4.614, 2.663, 16.848], [-1.538, 2.663, 16.848], [-3.076, -0.0, 16.848], [-1.534, 4.437, 19.058], [-3.072, 1.773, 19.058], [-4.61, -0.891, 19.058], [-1.536, 0.886, 20.185], [-3.074, 3.55, 20.185], [-4.612, 0.886, 20.185], [-4.617, 2.665, 21.316], [-1.541, 2.665, 21.316], [-3.079, 0.001, 21.316], [-1.539, 4.439, 23.524], [-3.077, 1.775, 23.524], [-4.614, -0.888, 23.524], [-4.614, 2.663, 25.723], [-1.538, 2.663, 25.723], [-3.076, -0.001, 25.723], [-1.535, 0.885, 26.857], [-3.073, 3.548, 26.857], [-4.61, 0.885, 26.857], [-1.534, 4.436, 27.991], [-3.072, 1.772, 27.991], [-4.61, -0.892, 27.991], [-4.613, 2.662, 30.198], [-1.537, 2.662, 30.198], [-3.075, -0.002, 30.198]]}}], "notes_on_the_results": {"notes": ["a negative interface energy may mean that the two crystals gain by reacting, or may come from where a free chemical potential was put in its range. The barrier is that of the arrangements found, and another search could give a different one", "the search could add or remove atoms at the chemical potentials given, as if from a reservoir, and the interface energy includes what that gained; had the two crystals been their only source, with pure elements left over, the same cells would give 1.15 J/m², or less if those elements reacted in turn"]}, "run_times": ["structure search with the learned potential PET-MAD, 2 runs (99 to 205 atoms): 533 to 1,694 s each on 16 vCPUs (AMD EPYC).", "r²SCAN relaxation in our DFT code (99 atoms): 170 s on 16 vCPUs (AMD EPYC).", "r²SCAN single point in our DFT code (99 atoms): 290 s on 16 vCPUs (AMD EPYC)."]}